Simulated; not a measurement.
{"material": "amorphous Al₇₇Ti₂₃ oxide", "nominal_atomic_percent": {"Al": 29.45, "O": 61.76, "Ti": 8.8}, "how_its_cells_were_made": "The learned potential PET-MAD-S 1.6 cooled 6 melts of about 102 atoms (starting temperature 2900 to 3800 K) at 63 to 84 K/ps, with its pressure corrected to DFT's, to 45% of their starting temperature, and then to 300 K in a few ps. VASP, in r²SCAN+rVV10 without spin, then relaxed each glass's atoms and volume at 0 K. Springs kept the hot anions from pairing. So fast a quench leaves more disorder than a real glass has, and the composition may really crystallise or unmix.", "cell": "Number 3 of 6. One cell's values scatter about the glass's.", "atoms_in_the_cell": {"Al": 30, "O": 63, "Ti": 9}, "structure": {"method": "A learned potential's quench, last relaxed in r²SCAN+rVV10 by our DFT code.", "cubic_cell_side_angstrom": 10.2, "positions_angstrom": {"Al": [[4.69, 3.95, 1.86], [5.67, 5.43, 9.37], [3.11, 0.97, 6.63], [8.23, 6.84, 2.91], [7.21, 1.88, 0.81], [0.99, 8.44, 8.43], [5.84, 9.9, 6.86], [1.24, 1.04, 9.33], [4.31, 7.52, 8.1], [3.22, 6.7, 0.81], [0.84, 5.4, 8.81], [6.69, 4.42, 4.37], [8.49, 10.16, 8.79], [4.07, 2.23, 10.04], [7.3, 8.52, 1.05], [1.81, 1.54, 3.78], [0.59, 5.8, 1.63], [4.12, 8.49, 5.1], [6.7, 1.36, 4.46], [5.37, 0.03, 9.64], [2.45, 6.48, 6.35], [1.48, 3.22, 0.77], [0.48, 0.46, 6.42], [1.49, 4.65, 3.88], [3.11, 3.69, 7.96], [8.47, 7.06, 8.78], [9.4, 2.81, 4.82], [5.23, 6.85, 2.88], [9.39, 5.74, 5.88], [3.9, 3.81, 4.93]], "O": [[5.86, 6.15, 4.34], [9.84, 9.35, 7.56], [0.61, 9.24, 2.71], [8.2, 3.31, 0.56], [0.89, 4.16, 2.16], [9.75, 2.08, 6.47], [1.7, 5.99, 0.28], [3.51, 2.73, 6.51], [7.68, 5.2, 5.72], [3.26, 3.41, 0.98], [2.4, 8.22, 4.87], [5.15, 3.72, 3.56], [2.95, 8.35, 1.37], [5.79, 9.37, 0.99], [6.39, 8.45, 5.77], [8.94, 7.18, 4.52], [8.15, 8.56, 9.68], [1.07, 9.47, 9.87], [4.0, 5.83, 2.14], [9.16, 6.29, 1.4], [5.88, 4.76, 0.81], [7.58, 9.99, 7.27], [7.46, 3.12, 7.94], [4.21, 9.93, 6.09], [9.74, 4.77, 7.49], [5.25, 9.02, 8.35], [0.39, 3.87, 9.63], [8.4, 8.65, 2.41], [4.35, 6.66, 9.69], [7.51, 5.81, 9.54], [3.81, 0.48, 0.36], [2.82, 0.49, 2.79], [7.72, 5.02, 2.97], [4.89, 1.41, 8.44], [5.45, 0.86, 3.37], [5.79, 6.31, 7.82], [9.67, 1.37, 8.96], [2.27, 5.18, 7.73], [1.22, 1.46, 0.89], [5.46, 4.1, 5.96], [5.51, 2.32, 0.99], [0.7, 6.76, 5.96], [2.46, 2.48, 9.06], [7.66, 2.83, 4.46], [0.02, 1.66, 3.71], [6.68, 7.06, 1.87], [10.15, 4.4, 4.81], [2.79, 5.23, 5.07], [1.88, 0.88, 5.37], [8.07, 1.03, 2.1], [4.74, 3.93, 8.71], [1.8, 0.42, 7.72], [7.87, 0.05, 4.59], [10.04, 9.45, 5.16], [4.7, 8.46, 3.42], [7.12, 0.72, 9.69], [0.03, 6.98, 8.82], [1.12, 6.41, 3.19], [6.04, 1.4, 6.11], [4.23, 7.13, 6.26], [2.5, 7.76, 7.85], [2.52, 3.12, 3.92], [8.24, 7.2, 7.01]], "Ti": [[1.8, 9.74, 1.41], [9.09, 0.06, 3.15], [0.76, 7.88, 4.34], [4.54, 10.06, 2.28], [7.73, 4.93, 1.07], [5.78, 2.83, 7.29], [8.41, 8.86, 6.01], [9.26, 3.1, 8.16], [6.39, 6.54, 6.13]]}}, "density": {"method": "The volume that VASP's r²SCAN+rVV10 gave after the learned potential's quench.", "known_error": "It was 4% from the measured density (root mean square) in 45 oxide glasses and dense films.", "g_per_cm3": 3.52}, "thermal_conductivity": {"method": "Calculated by the harmonic theory of Allen and Feldman, in r²SCAN+rVV10 without spin, by our plane-wave PAW DFT code. That relaxed the cell's atoms again at its volume, to 0.003 eV/Å, and found its force constants by perturbation theory, at 500 eV and Γ. They were interpolated to 4×4×4 wavevectors, with the long-ranged forces of the Born charges. A mode's diffusivity sums its couplings to the others by the heat flux, and we gave that sum's delta function a Gaussian's standard deviation of 1.4 meV, which is four spacings of the lower half of the modes. The modes have Bose–Einstein statistics, and the structure is frozen at every temperature. Anharmonicity, the long free paths of sound waves, any electrons' heat and a film's interfaces are left out.", "known_error": "It usually reads low, and it failed its check on films. For about 55 bulk oxide glasses at room temperature, it gave a median 0.8 of the measured value, and 0.65 to 1.1 for eight in ten. About a quarter of those were measured as diffusivities, which we multiplied by our own heat capacities. For 19 oxide and nitride films the median was 0.8 too, but that range was 0.5 to 1.6, and it predicted the changes between one laboratory's films no better than assuming none. In–Zn and In–Ga–Zn oxides read 0.45 to 0.75, and no oxide of Hf or Zr could be checked. Other temperatures are nearly unchecked, and the cold values can be much lower still, as Si₃N₄'s was at 100 K.", "at_300_k_w_per_m_k": 1.55, "along_x_y_and_z_at_300_k_w_per_m_k": [1.6, 1.54, 1.51], "by_temperature_w_per_m_k": {"100 K": 0.571, "150 K": 0.926, "200 K": 1.2, "250 K": 1.4, "300 K": 1.55, "400 K": 1.74, "500 K": 1.85, "600 K": 1.91}}, "dielectric_response": {"method": "Perturbation theory in r²SCAN+rVV10 by our DFT code, on a shifted 2×2×2 mesh, with the ions' part from the harmonic modes at Γ. One soft mode can dominate that part in a cell.", "known_error": "These weren't themselves checked against measurements. In 356 oxide cells both constants were a median 2% above those of a method in VASP, whose static constant erred by about 25% against measured oxides. That one was 1.6 to 1.8 times too high for five of nine films with much La or Zr, and only 0.4 to 0.6 of the four highest measured constants, those of Nb₂O₅, SrTa₂O₆, LaLuO₃ and a bismuth borate.", "electronic_dielectric_constant": 3.55, "static_dielectric_constant": 13.2, "mean_born_charges_e": {"Al": 2.99, "O": -2.06, "Ti": 4.44}}, "run_times": ["r²SCAN+rVV10 relaxation, perturbation theory with a field and Allen–Feldman sums in our DFT code (102 atoms): 348 s on 16 vCPUs (AMD EPYC)."]}